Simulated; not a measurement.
{"fragment": "CH3C(CH)CH3", "formula": "C4H7", "face": "tetragonal MoSi₂(110)", "about": "Part of a network of reactions for the thermal atomic layer deposition of MoSi2 on itself. The slab was cut from the crystal at rev-vdW-DF2's lattice (a = 3.215, c = 7.867 Å), and is 6.8 Å thick, with its lowest 50% of atoms held and Mo and Si outermost. In rev-vdW-DF2 its surface energy is 8% above that of the lowest face that was tried, (112), at chemical potentials midway between those of the film's equilibria with its two neighbouring solids. In rev-vdW-DF2's tests of this slab with Cl, CO and an adatom, a finer k-mesh than the energies' moved an energy of adsorption by up to 0.005 eV (0.2%), a wider cell (where the site was the same) by 0.007 eV (0.3%), and more held layers by 0.04 eV (2.1%), where the percentages are of those energies' mean size. The film is taken to be this form of the crystal, though it may grow in another, or be amorphous.", "method": "Plane-wave PAW DFT. rev-vdW-DF2 made the structures and vibrations, from starts that learned potentials proposed, and r²SCAN+rVV10, optB88-vdW and RPBE are single points on those structures. optB88-vdW is close kin to rev-vdW-DF2, so their agreement shows little, and RPBE has no dispersion, so it binds large fragments too weakly. A star marks what is adsorbed. Each fragment is alone in its cell on a clean face, where a film that grows is crowded and rough. Energies are electronic, with no zero-point energy unless they say so. The slab is Mo28Si56, with its lowest 42 atoms held, in a cell of 1.25 nm² by 25 Å, with a dipole correction. Its k-mesh is 2×2 shifted for structures and 3×3 for energies, which are extrapolated from a Gaussian smearing of 0.2 eV. Each energy had a search for lower electronic states. rev-vdW-DF2's also tested for a magnet, and the other methods have spin only where it found one. Free molecules and solids were relaxed in rev-vdW-DF2 too, in cells and meshes of their own, and each method has one cutoff for them and the slab. Atoms count as bonded within 1.22 times the sum of their covalent radii plus 0.1 Å, and hollows of different stacking aren't told apart. Wavenumbers are with the slab held still, so by the reduced mass the stretch of a bond to one of its atoms is too low, by up to about half where that atom is much the lighter.", "search": "The learned potential PET-MAD relaxed 112 starts, which were made by docking it at random sites. It then tried 64 changes to the lowest. Another learned potential relaxed 144 more starts. DFT relaxed 5 of the proposed structures.", "known_errors": ["Against 9 binding energies of H, O and small molecules on Ru, Rh and Ir, derived from measurements, the mean absolute error was 0.33 eV (29% of the mean size) in rev-vdW-DF2, 0.49 (43%) in r²SCAN+rVV10, 0.33 (29%) in optB88-vdW and 0.29 (25%) in RPBE. In rev-vdW-DF2, all of them were too strong. RPBE's error is mostly that of NH₃ and two alkanes, which it binds too weakly or not at all. In rev-vdW-DF2, 7 differences between them of over 0.2 eV (0.61 on average) were 25% off, and 100% had the right sign. So rev-vdW-DF2 missed our pass mark (0.2 eV and 25%, with differences under 50% off and 85% right in sign). Trends between faces are barely tested. No measured case had a halogen, a precursor or a large ligand, or was on Mo or a compound.", "A random 75 early fragments were searched again, about three times as hard and from another seed. In rev-vdW-DF2 that found a state over 0.1 eV lower (3% of a mean formation energy) in 6 of them, by at most 0.8 eV. The larger ones among them had had about 50 to 65 starts on PET-MAD, where later ones have 112."], "formation_energy_eV": {"reaction": "4 CH4(g) → CH3C(CH)CH3* + 4.5 H2(g)", "rev-vdW-DF2": 2.57, "r²SCAN+rVV10": 2.93, "optB88-vdW": 2.59, "RPBE": 4.16, "range": "1.59 eV, 52% of their mean size (0.36 eV without RPBE)", "signs": "agree"}, "in_rev-vdW-DF2": {"bonded": "C to 1 Mo and 1 Si; C to 1 Si; H to 1 Mo", "bonds_to_the_slab_Å": {"C1–Si(s)": [1.88], "C1–Mo(s)": [2.27], "C3–Si(s)": [1.96], "H10–Mo(s)": [2.08]}, "own_bonds_Å": {"C1–C3": 1.52, "C3–C4": 1.53, "C3–C8": 1.53}, "bader_charge_e": -1.56, "bader_charges_e": {"C1": -0.99, "C3": -0.49, "C4": 0.01, "C8": -0.01}, "work_function_eV": {"clean": 4.45, "with_it": 4.19}, "d_band_centre_of_the_bonded_atoms_when_clean_eV": -0.11, "largest_move_of_a_slab_atom_Å": 0.22, "poses_and_their_eV_above_it_on_the_structures_mesh": [["C to 1 Mo and 1 Si; C to 1 Si; H to 1 Mo", 0.0], ["C to 1 Mo and 1 Si; C to 1 Mo", 0.22], ["C to 1 Mo and 1 Si; C to 1 Mo", 0.23], ["C to 1 Mo and 1 Si; C to 1 Mo", 0.29]], "structure_Å": "C1 0.00 0.00 1.54; H2 -0.56 0.51 2.35; C3 1.06 -1.00 1.97; C4 2.07 -0.42 2.96; H5 1.56 -0.21 3.92; H6 2.49 0.53 2.60; H7 2.90 -1.12 3.16; C8 0.52 -2.32 2.53; H9 1.31 -3.07 2.67; H10 -0.34 -2.76 1.93; H11 0.02 -2.16 3.50; Si(s) -1.05 -0.64 0.11; Mo(s) 0.75 1.43 -0.05; Si(s) 1.74 -1.17 0.14; Mo(s) -0.12 -3.20 -0.09"}, "run_times": ["a search for a fragment's poses with the learned potential PET-MAD (95 atoms): 772 s on 16 vCPUs (Intel Xeon).", "relaxations with a learned potential, and not DFT (95 atoms): 20 s on one shared H100.", "rev-vdW-DF2 relaxation of a slab, 6 runs (84 to 95 atoms): 23 to 335 s each on 16 vCPUs (AMD EPYC, Intel Xeon).", "rev-vdW-DF2 single point on a slab, with a search for lower electronic states, 3 runs (84 to 95 atoms): 23 to 658 s each on 16 vCPUs (AMD EPYC, Intel Xeon).", "r²SCAN+rVV10 single point on a slab, with a search for lower electronic states, 2 runs (84 to 95 atoms): 89 to 199 s each on 16 vCPUs (AMD EPYC, Intel Xeon).", "optB88-vdW single point on a slab, with a search for lower electronic states, 2 runs (84 to 95 atoms): 34 to 106 s each on 16 vCPUs (AMD EPYC, Intel Xeon).", "RPBE single point on a slab, with a search for lower electronic states, 2 runs (84 to 95 atoms): 37 to 67 s each on 16 vCPUs (AMD EPYC, Intel Xeon).", "rev-vdW-DF2 force constants of an adsorbate by finite differences in the DFT code, 2 runs (95 atoms): 806 to 1,017 s each on 16 vCPUs (Intel Xeon)."]}